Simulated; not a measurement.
{"formula": "La3Y2Co2", "space_group": "C2/m", "property": "plasma frequency and Fermi velocity", "method": {"name": "r²SCAN", "program": "The DFT code and BoltzTraP2 26.3.1", "known_error": "In our tests on 28 metals, its plasma frequencies missed the measured ones by 13% in the median and were mostly too high, most of all in the magnets Fe and FeSn, at 1.7 and 2.6 times the measured."}, "notes": ["BoltzTraP2 interpolated the bands from 314 irreducible k-points. The sums over the Fermi surface are at 300 K, without spin–orbit coupling. The plasma frequency is Drude's, unscreened. All electrons are taken to have one mean free path λ, which isn't calculated. Correlations that make electrons heavier are left out.", "These are the figures of the magnetic order that is given, and can change much with that order.", "The remaining notes are on the crystal's structure and ground state.", "r²SCAN puts the magnetic metals Cr, Fe and Co too low in energy beside many of their compounds, so one that has been made can seem unstable, most of all where that element is among its competing phases."], "caution": "The crystal's structure or ground state is in some doubt; see the notes after the results.", "values": {"plasma_frequency_eV": 2.13, "rms_fermi_velocity_1e5_m_per_s": 2.18, "resistivity_times_mean_free_path_1e-16_ohm_m2": 25.8, "lowest_plasma_frequency_eV": 1.7, "highest_plasma_frequency_eV": 2.66, "resistivity_times_mean_free_path_along_best_axis_1e-16_ohm_m2": 17.3, "resistivity_times_mean_free_path_along_worst_axis_1e-16_ohm_m2": 38.7}, "structure": {"cell": {"a": 12.532, "b": 3.76, "c": 9.398, "beta": 117.16}, "sites": [["La", "2a", 0, 0, 0], ["La", "4i", 0.1125, 0, 0.4317], ["Y", "4i", 0.3258, 0, 0.1829], ["Co", "4i", 0.3169, 0, 0.7528]], "relaxed_in": "r²SCAN", "starting_structure": "a calculated one from the Alexandria database"}, "ground_state": {"method": "r²SCAN", "program": "dft", "energy_above_hull_meV_per_atom": 83, "magnetic_order": "antiferromagnetic"}, "notes_on_the_results": {"notes": ["The plasma frequency is 2.66 eV along b, 1.91 at 3° from the normal to the ab plane and 1.70 at 3° from a, with a root mean square of 2.13. On their own k-mesh, these sums have 1.03 states per eV and atom at the Fermi level.", "The resistivity times λ is 17.3 × 10⁻¹⁶ Ω m² along b, 30.5 at 15° from the normal to the ab plane and 38.7 at 15° from a, with a harmonic mean of 25.8.", "The remaining notes are on the crystal's structure and ground state.", "Only some starts reach its moments, and DFT often gives such a metal moments that the real one lacks, so this one's may not be real."]}, "run_times": {"this_property": ["r²SCAN single point with band energies, 3 runs (7 atoms, 480 k-points, spin-polarised): from 88 s (bands at 111 k-points) to 1.8 min (bands at 320 k-points) on 16 vCPUs (AMD EPYC), summing to 5.0 min.", "BoltzTraP2, band interpolation and Boltzmann transport, 2 runs (7 atoms, 10 bands): 3 s (111 irreducible k-points) and 3 s (314 irreducible k-points) on 4 vCPUs (AMD EPYC).", "Together these used 80 vCPU-minutes."]}}